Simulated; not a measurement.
{"formula": "Mg2Au3Zn", "space_group": "P4/mmm", "property": "orbital make-up of the electronic states", "method": {"name": "r²SCAN, with Löwdin's projections of the states", "program": "our DFT code", "known_error": "In our tests on 61 crystals, our DFT code and VASP agreed within 0.05 eV on a centre and 1 point on a share nine times in ten, but another choice of orbitals often changes a share by 10 to 60% of itself, and typically moves a centre by 0.1 eV, or by 0.3 for an early metal's d and 0.7 for a metal's p."}, "notes": ["Our DFT code projects the states on free atoms' orbitals, made orthogonal by Löwdin's method, and our own script averages over energy, so counts and shares are approximate.", "A shell's centre is the mean energy of the middle 80% of its filled states, over all its element's atoms, and its marks are the means around their 10% and 90% points. Its count includes its share of the bonds, so a formally empty shell has one too.", "In our tests against measurement (in arXiv:1505.05245 and arXiv:2007.11150), r²SCAN put the d states of Zn and Cd 1.6 to 3.2 eV too high.", "Energies are from the Fermi level, and states are counted down to −12 eV, or −17 for Zn 3d. A shell may have gaps between its marks, so its centre is a mean and needn't be a level. Weight in a distant band can pull a mark far out, and the centre too.", "Densities of states are of both spins, and are converged to about 5%, except beside narrow peaks and in dips. Those at the Fermi level are averaged over about 0.1 eV, so beside a steep edge they take in its tail.", "These states are calculated without spin–orbit coupling, which would split Au 5d."], "caution": "Some of these results are doubtful; see the notes after them.", "structure": {"cell": {"a": 3.234, "c": 9.658}, "sites": [["Mg", "2g", 0, 0, 0.1722], ["Au", "1c", 0.5, 0.5, 0], ["Au", "2h", 0.5, 0.5, 0.3436], ["Zn", "1b", 0, 0, 0.5]], "relaxed_in": "r²SCAN", "starting_structure": "a calculated one from the Alexandria database"}, "values": {"filled_shells": {"Au 5d": {"electrons_per_atom": 9.8, "centre_eV": -5.09, "lower_mark_eV": -6.4, "upper_mark_eV": -3.9}, "Zn 3d": {"electrons_per_atom": 10.0, "centre_eV": -7.89, "lower_mark_eV": -8.2, "upper_mark_eV": -6.8}}, "states_at_the_fermi_level_per_eV_per_atom": 0.25, "mean_states_per_eV_per_atom_in_ranges_from_the_fermi_level": {"−1.5 to 0 eV": 0.26, "−0.3 to 0 eV": 0.25, "0 to 0.3 eV": 0.24, "0 to 1.5 eV": 0.25}, "shares_at_the_fermi_level_percent": {"Au 5d": 9, "the rest": 90}, "states_at_the_fermi_level_per_eV_per_atom_of_its_element": {"Au 5d": 0.048, "Zn 3d": 0.004}}, "ground_state": {"method": "r²SCAN", "program": "our DFT code", "energy_above_hull_meV_per_atom": 3, "magnetic_order": "none"}, "notes_on_the_results": {"notes": ["Within 1.5 eV of the Fermi level the density of states, per eV and atom and averaged over about 0.1 eV, is highest (0.28) at the lower end of that range. Within 1.5 eV of the Fermi level it is lowest (0.24) at +0.25 eV.", "The rest of the states lies in shells that aren't named, such as most elements' outer s, or in no orbital, as between the atoms. At the Fermi level it is so large that the named shells are a poor description. Most metals' empty p shells aren't projected on, so their neighbours' counts and shares take in part of that weight."]}, "run_times": {"this_property": ["Our DFT code, r²SCAN single point with density of states (6 atoms, 484 k-points, 2,800-point k-mesh for the density of states): 31 s on 4 vCPUs (AMD EPYC)."]}}